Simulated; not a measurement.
{"formula": "PdAuIn4", "space_group": "P4/mmm", "property": "electric field gradients and quadrupole couplings", "method": {"name": "r²SCAN", "program": "dft", "known_error": "In our tests on 74 crystals, 83 quadrupole couplings of various elements lay typically 10% from the measured ones, and within 25% four times in five, though small ones can be far off."}, "notes": ["Spin–orbit coupling is left out, which can move the gradients at and beside Au and In. In our tests it moved some heavy elements' by next to nothing, and Bi's in Bi₂Se₃ by over half."], "caution": "Some of these results are doubtful; see the notes after them.", "structure": {"cell": {"a": 4.568, "c": 6.511}, "sites": [["Pd", "1a", 0, 0, 0], ["Au", "1d", 0.5, 0.5, 0.5], ["In", "4i", 0, 0.5, 0.2414]], "relaxed_in": "r²SCAN", "starting_structure": "a calculated one from the Alexandria database"}, "values": {"sites": null}, "ground_state": {"method": "r²SCAN", "program": "dft", "energy_above_hull_meV_per_atom": 3, "magnetic_order": "none"}, "notes_on_the_results": {"notes": ["The gradients are for atoms at rest. Vzz is the tensor's principal value of largest size, in 10²¹ V/m², and η its asymmetry. C_Q is the size of eQVzz/h, for ¹⁹⁷Au, which has spin 3/2 and Q = +547 mb (Stone, IAEA, INDC(NDS)-0833, 2021). None is given as a value, since a gradient at Au didn't settle.", "The gradient at Au didn't settle, since its Vzz of about −0.54 changes by 0.58 on a coarser mesh of k-points.", "Vzz at other sites: Pd +0.05, In −3.26. Vzz at Pd is unsure, since it changes much with the k-points.", "At another element's site that isn't called unsure, a coarser mesh of k-points may change the gradient by up to a quarter, or by 0.04 × 10²¹ V/m² where it is small."]}, "run_times": {"this_property": ["r²SCAN single point with electric field gradients (6 atoms, 2,916 k-points, 800 eV cutoff): 31 s on 16 vCPUs (AMD EPYC).", "r²SCAN single point with electric field gradients (6 atoms, 1,372 k-points, 800 eV cutoff): 43 s on 4 vCPUs (AMD EPYC).", "Together these used 11 vCPU-minutes."]}}